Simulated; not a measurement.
{"formula": "NiInTiS3", "space_group": "P2_1/m", "property": "relaxed structure and formation energy", "method": {"name": "r²SCAN", "program": "dft", "known_error": "On magnetic metals in our tests, it missed measured formation enthalpies by 0.08 eV per atom and volumes by 2% on average. Its competing phases and elements may have used any of our builds. Put on one zero, their energies agreed within 0.13 meV per atom in nine of ten, but about one magnetic run in fifty ended in another state."}, "notes": ["A learned potential took the relaxation's first steps, and DFT finished it. No distortion of lower symmetry was looked for, except any that an order of spins or orbitals brings, so the crystal may be unstable against one.", "The hull is built from a list of measured and predicted phases of these elements, in the same method. Most of those were relaxed by a learned potential and then loosely by DFT, which in a few left the potential's cell as it was.", "In our tests the cohesive energies of 22 transition metals missed by 0.4 eV per atom on average, and a compound carries its elements' errors in proportion.", "The states at the Fermi level are averaged over about 0.1 eV.", "A label such as S1 counts that element's sites, in the structure's order.", "Our list of phases has no other structure of this formula, so none was compared.", "Without a U, r²SCAN can turn an insulating sulfide or selenide with moments into a metal, as r²SCAN did GaV₄S₈ in our tests, though most such metals had no gap in HSE06 either."], "caution": "Some of these results are doubtful; see the notes after them.", "values": {"formation_energy_eV_per_atom": -0.951, "energy_above_hull_meV_per_atom": 85, "cohesive_energy_eV_per_atom": 4.38, "band_gap_eV": 0.0, "states_at_fermi_level_per_eV_per_atom": 0.46, "unenhanced_sommerfeld_coefficient_mJ_per_K2_per_mol_of_atoms": 1.09, "density_g_per_cm3": 4.51, "volume_Å3_per_atom": 19.47, "magnetic_order": "antiferromagnetic", "kind_of_order_is_decided_in_this_method": false, "net_moment_μB_per_formula_unit": 0.0, "dimensions_of_bonding": 3, "is_polar": false, "nearest_neighbours_Å": {"Ni–S": 2.21, "Ti–S": 2.39, "In–S": 2.92}, "neighbours": {"Ni": "4 S (2 at 2.21, 1 at 2.24 and 1 at 2.29 Å), 2 Ni at 2.50 Å and 2 Ti at 2.78 Å [NiS₄ tetrahedron, angles 103 to 112°]", "In": "7 S at 2.92 to 3.24 Å and 2 In at 3.53 Å", "Ti": "6 S at 2.39 to 2.53 Å and 2 Ni at 2.78 Å [TiS₆ octahedron, angles 81 to 99°]", "S1": "1 Ni at 2.24 Å, 2 Ti at 2.43 Å and 3 In (1 at 3.02 and 2 at 3.22 Å)", "S2": "3 Ti (2 at 2.51 and 1 at 2.53 Å) and 2 In at 2.92 Å", "S3": "3 Ni (2 at 2.21 and 1 at 2.29 Å), 1 Ti at 2.39 Å and 2 In at 3.24 Å"}, "shortest_distances_of_other_pairs_Å": {"Ti–Ti": 3.53, "Ni–In": 3.8}, "lowest_mixture_of_other_formulas": [{"formula": "Ni3In2S2", "space_group": "R-3m", "share_of_atoms": 0.292, "formation_energy_eV_per_atom": -0.488, "structure_is_from": "the Materials Project"}, {"formula": "NiTi2S4", "space_group": "Cm", "share_of_atoms": 0.292, "formation_energy_eV_per_atom": -1.343, "structure_is_by_analogy": true}, {"formula": "In2S3", "space_group": "I4_1/amd", "share_of_atoms": 0.208, "formation_energy_eV_per_atom": -0.767, "structure_is_from": "the Materials Project"}, {"formula": "Ti2S3", "space_group": "Cc", "share_of_atoms": 0.208, "formation_energy_eV_per_atom": -1.641, "structure_is_by_analogy": true}], "energy_above_that_mixture_meV_per_atom": 85}, "structure": {"cell": {"a": 8.193, "b": 3.529, "c": 8.726, "beta": 112.16}, "sites": [["Ni", "2e", 0.0866, 0.25, 0.099], ["In", "2e", 0.2374, 0.25, 0.7374], ["Ti", "2e", 0.6947, 0.25, 0.6665], ["S", "2e", 0.1162, 0.25, 0.3644], ["S", "2e", 0.5313, 0.25, 0.3555], ["S", "2e", 0.7865, 0.25, 0.9608]], "relaxed_in": "r²SCAN", "before_relaxation": {"source": "a calculated one from the Alexandria database", "space_group": "P2_1/m", "cell": {"a": 8.269, "b": 3.528, "c": 8.848, "beta": 112.72}, "sites": [["Ni", "2e", 0.088, 0.25, 0.102], ["In", "2e", 0.2325, 0.25, 0.7372], ["Ti", "2e", 0.6928, 0.25, 0.6648], ["S", "2e", 0.117, 0.25, 0.3653], ["S", "2e", 0.5305, 0.25, 0.356], ["S", "2e", 0.7873, 0.25, 0.9598]]}}, "notes_on_the_results": {"notes": ["Through its 4 S, Ni shares edges with 2 Ni, 3 In and 2 Ti, and corners with 2 Ni (Ni–S–Ni 106°), 3 In and 1 Ti. Through its 7 S, In shares faces with 2 In, edges with 3 Ni, 2 In and 4 Ti, and corners with 3 Ni and 6 Ti. Through its 6 S, Ti shares edges with 2 Ni, 4 In and 4 Ti, and corners with 1 Ni and 6 In.", "The formation energy is relative to ferromagnetic fcc Ni, tetragonal In, ω-Ti (lower in r²SCAN than its usual form) and orthorhombic S₈.", "The magnetic order is undecided, since the lowest states are too close to rank with confidence. DFT often gives a metal weak moments that the real one lacks, so this one's may not be real."]}, "run_times": {"relaxation_and_ground_state": ["The learned potential PET-OMat, first guess at the structure, which DFT may not use (12 atoms): 12 s on 4 vCPUs (AMD EPYC).", "r²SCAN single point, 2 runs (12 atoms): 14 s (144 k-points, light settings) and 15 s (40 k-points, spin-polarised) on 4 vCPUs (AMD EPYC).", "r²SCAN single point, 10 runs (spin-polarised, light settings): from 9 s (12 atoms, 144 k-points) to 43 s (24 atoms, 72 k-points) on 16 vCPUs (AMD EPYC), summing to 3.4 min.", "r²SCAN relaxation, 4 runs (spin-polarised): from 28 s (12 atoms, 400 k-points, 3 steps) to 1.8 min (12 atoms, 168 k-points, 15 steps) on 16 vCPUs (AMD EPYC), summing to 3.8 min.", "r²SCAN single point (24 atoms, 84 k-points, spin-polarised, light settings): 53 s on 16 vCPUs (AMD EPYC).", "r²SCAN single point with band energies (24 atoms, 200 k-points, bands at 148 k-points, spin-polarised): 1.9 min on 16 vCPUs (AMD EPYC).", "Together these used 2.7 vCPU-hours."]}}